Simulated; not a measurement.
{"formula": "LaCo3Cr4O12", "space_group": "Im-3", "property": "relaxed structure and formation energy", "method": {"name": "r²SCAN+U (U = 2.3 eV on Co and 1 eV on Cr)", "program": "dft", "known_error": "On oxides and halides with a U in our tests, it missed measured formation enthalpies by 0.03 eV per atom and volumes by 1% on average. Its competing phases and elements may have used any of our builds. Put on one zero, their energies agreed within 0.13 meV per atom in nine of ten, but about one magnetic run in fifty ended in another state."}, "notes": ["A learned potential took the relaxation's first steps, and DFT finished it. No distortion of lower symmetry was looked for, except any that an order of spins or orbitals brings, so the crystal may be unstable against one.", "The hull is built from a list of measured and predicted phases of these elements, in the same method. Most of those were relaxed by a learned potential and then loosely by DFT, which in a few left the potential's cell as it was.", "The energies of the metals with a U, and of O₂, F₂ and Cl₂, each have a shift that is fitted to measured formation enthalpies.", "The formation energy is relative to double hcp La, Co's fitted energy, Cr's fitted energy and O₂'s fitted energy.", "Our list of phases has no other structure of this formula, so none was compared.", "Its gap is called direct or indirect in the zone of the magnetic cell, which is twice as large as the crystal's primitive cell and folds its bands.", "In our tests on oxides, the gap in r²SCAN with a U missed measured ones by 0.5 eV on average, and was about as often too wide as too narrow.", "r²SCAN+U can choose the wrong magnetic order, or give one to a crystal that really has none."], "caution": "Some of these results are doubtful; see the notes after them.", "values": {"formation_energy_eV_per_atom": -2.123, "energy_above_hull_meV_per_atom": 62, "band_gap_eV": 1.02, "gap_is_direct": false, "least_direct_gap_eV": 1.07, "density_g_per_cm3": 5.99, "volume_Å3_per_atom": 9.92, "magnetic_order": "antiferromagnetic", "kind_of_order_is_decided_in_this_method": true, "net_moment_μB_per_formula_unit": 0.0, "dimensions_of_bonding": 3, "is_polar": false, "nearest_neighbours_Å": {"Co–O": 1.89, "Cr–O": 1.97, "La–O": 2.63}, "neighbours": {"La": "12 O at 2.63 Å [LaO₁₂ icosahedron]", "Co": "4 O at 1.89 Å [CoO₄ square, angles 86 to 94°]", "Cr": "6 O at 1.97 Å [CrO₆ octahedron]", "O": "1 Co at 1.89 Å, 2 Cr at 1.97 Å and 1 La at 2.63 Å"}, "shortest_distances_of_other_pairs_Å": {"La–Cr": 3.18, "Co–Cr": 3.18, "La–Co": 3.67, "Co–Co": 3.67, "Cr–Cr": 3.67}, "lowest_mixture_of_other_formulas": [{"formula": "CoCr2O4", "space_group": "Fd-3m", "share_of_atoms": 0.578, "formation_energy_eV_per_atom": -2.13, "structure_is_from": "the Materials Project"}, {"formula": "La2CrO6", "space_group": "C2/c", "share_of_atoms": 0.18, "formation_energy_eV_per_atom": -3.02, "structure_is_from": "the Materials Project"}, {"formula": "Co3O4", "space_group": "Fd-3m", "share_of_atoms": 0.158, "formation_energy_eV_per_atom": -1.309, "structure_is_from": "the Materials Project"}, {"formula": "La2Cr3O12", "space_group": "Fddd", "share_of_atoms": 0.085, "formation_energy_eV_per_atom": -2.417, "structure_is_by_analogy": true}], "energy_above_that_mixture_meV_per_atom": 62}, "structure": {"cell": {"a": 7.349}, "sites": [["La", "2a", 0, 0, 0], ["Co", "6b", 0, 0.5, 0.5], ["Cr", "8c", 0.25, 0.25, 0.25], ["O", "24g", 0, 0.1746, 0.312]], "relaxed_in": "r²SCAN+U (U = 2.3 eV on Co and 1 eV on Cr)", "before_relaxation": {"source": "a calculated one from the Alexandria database", "space_group": "Im-3", "cell": {"a": 7.466}, "sites": [["La", "2a", 0, 0, 0], ["Co", "6b", 0, 0.5, 0.5], ["Cr", "8c", 0.25, 0.25, 0.25], ["O", "24g", 0, 0.1721, 0.3107]]}}, "notes_on_the_results": {"notes": ["Through its 12 O, La shares faces with 8 Cr, and edges with 6 Co. Through its 4 O, Co shares edges with 2 La, and corners with 8 Cr. Through its 6 O, Cr shares faces with 2 La, and corners with 6 Co and 6 Cr (Cr–O–Cr 137°).", "Occupations of the d shells' natural orbitals, out of 1 for each spin, with U = 2.3 eV on Co and 1 eV on Cr: Co, majority 1.00 × 3, 0.98, 0.63 and minority 0.99 × 2, 0.38, 0.13, 0.07; Cr, majority 0.97, 0.96 × 2, 0.31 × 2 and minority 0.25 × 2, 0.12, 0.09 × 2.", "The electrons with a U may settle in several states, and this is the lowest that a search found in this cell."]}, "run_times": {"relaxation_and_ground_state": ["The learned potential PET-OMat, first guess at the structure, which DFT may not use (20 atoms): 7 s on 4 vCPUs (Intel Xeon).", "r²SCAN+U single point, 8 runs: from 15 s (20 atoms, 5×5×5 k-mesh, light settings) to 58 s (20 atoms, 4×4×4 k-mesh, spin-polarised) on 4 vCPUs (AMD EPYC), summing to 4.5 min.", "r²SCAN+U single point, 29 runs (spin-polarised): from 13 s (20 atoms, 108 k-points, light settings) to 2.1 min (40 atoms, 108 k-points) on 16 vCPUs, summing to 18 min.", "r²SCAN+U search for the lowest filling of the orbitals, 3 runs (spin-polarised, light settings): from 5.8 min (40 atoms, 2×2×2 k-mesh) to 12 min (20 atoms, 3×3×3 k-mesh) on 4 vCPUs (AMD EPYC), summing to 25 min.", "r²SCAN+U relaxation, 9 runs (spin-polarised): from 19 s (20 atoms, 5×5×5 k-mesh, 5 steps) to 3.4 min (20 atoms, 5×5×5 k-mesh, 12 steps) on 16 vCPUs (AMD EPYC), summing to 11 min.", "r²SCAN+U single point with band energies, 2 runs (40 atoms, 108 k-points, spin-polarised): 35 s (bands at 6 k-points) and 46 s (bands at 16 k-points) on 16 vCPUs (AMD EPYC).", "Together these used 10 vCPU-hours."]}}